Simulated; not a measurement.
{"formula": "C12H8INO2", "space_group": "Fdd2", "property": "effective masses", "method": {"name": "r²SCAN+rVV10 without spin–orbit coupling or phonons, as the bare bands' conductivity masses, averaged over each edge's carriers at 300 K", "program": "The DFT code and BoltzTraP2 26.3.1", "known_error": "We have no test on crystals of molecules or on bands as narrow as its electrons', whose masses depend strongly on the functional, and whose real carriers often hop as small polarons."}, "notes": ["A carrier's mass is the harmonic mean over directions.", "The distance to the next band is the least at one k-point, among the states within 0.1 eV of the edge.", "Spin–orbit coupling on its heavy atoms can change the masses markedly.", "Values are capped at 50 mₑ. A heavier mass is only rough, and the interpolation's noise can make it far too light.", "Coordinates of k are in the reciprocal axes of the conventional cell."], "caution": "Some of these results are doubtful; see the notes after them.", "structure": {"cell": {"a": 7.836, "b": 18.549, "c": 14.26}, "sites": [["C", "8a", 0, 0, 0], ["C", "8a", 0, 0, 0.103], ["C", "8a", 0, 0, 0.2974], ["C", "8a", 0, 0, 0.8039], ["C", "16b", 0.0128, 0.0653, 0.25], ["C", "16b", 0.0152, 0.0647, 0.1532], ["C", "16b", 0.0951, 0.0514, 0.8523], ["C", "16b", 0.0942, 0.0512, 0.9496], ["H", "16b", 0.0173, 0.1154, 0.2888], ["H", "16b", 0.0248, 0.1155, 0.1163], ["H", "16b", 0.079, 0.3407, 0.2365], ["H", "16b", 0.0806, 0.3414, 0.0649], ["O", "16b", 0.0125, 0.0581, 0.4399], ["N", "8a", 0, 0, 0.3989], ["I", "8a", 0, 0, 0.6566]], "relaxed_in": "r²SCAN+rVV10", "starting_structure": "a measured one from the Crystallography Open Database"}, "values": {"electron_mass_mₑ": 4.4, "electron_masses_by_direction_mₑ": {"along c": 2.2, "along b": 5.8, "along a": 20}, "electron_density_of_states_mass_mₑ": 6.5, "effective_density_of_conduction_states_at_300_K_per_cm3": 4.2e+20, "conduction_bottom_at": "near k = (0.26, 0, 0)", "distance_to_the_next_conduction_band_eV": 0.0, "hole_mass_mₑ": 1.3, "hole_masses_by_direction_mₑ": {"along c": 0.61, "along a": 1.6, "along b": "over 50"}, "hole_density_of_states_mass_mₑ": 4.1, "effective_density_of_valence_states_at_300_K_per_cm3": 2.1e+20, "valence_top_at": "zone-boundary point k = (0, 0, 1)", "distance_to_the_next_valence_band_eV": 0.0}, "ground_state": {"method": "r²SCAN+rVV10", "program": "dft", "energy_above_hull_meV_per_atom": 388, "magnetic_order": "none"}, "notes_on_the_results": {"notes": ["Holes, whose edge lies at the zone-boundary point k = (0, 0, 1): 0.61 mₑ along c, 1.62 along a and 370 along b, with a harmonic mean of 1.33. Their density-of-states mass, with all bands and valleys, is 4.09 mₑ. Two bands meet at the edge, to within 5 meV.", "HSE06 puts the conduction bottom at Γ, so the electrons' masses may differ from these.", "The remaining notes are on the crystal's structure and ground state.", "Its volume ends 7% smaller than in the measured structure from which it began. The calculation leaves out thermal and zero-point expansion.", "In our tests on crystals of molecules, so narrow a gap in r²SCAN+rVV10 was typically 25 to 40% narrower than HSE06's, which may itself be too narrow."]}, "run_times": {"this_property": ["r²SCAN+rVV10 single point with band energies, 6 runs (48 atoms, 3×3×3 k-mesh): from 19 s (bands at 2 k-points) to 3.0 min (bands at 320 k-points) on 16 vCPUs (Intel Xeon), summing to 9.0 min.", "BoltzTraP2, band interpolation and Boltzmann transport (48 atoms, 4 bands, 356 irreducible k-points): 6 s on 4 vCPUs (Intel Xeon).", "Together these used 2.4 vCPU-hours."]}}